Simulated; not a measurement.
{"formula": "Ba3Sr3As2P4", "space_group": "P-62m", "property": "band gap under pressure", "method": {"name": "r²SCAN+rVV10, from cells of slightly less and more volume with the shape and atoms relaxed, at 0 K", "program": "dft", "known_error": "In our tests of r²SCAN on nine mostly stiff crystals without moments, the gap's dE/d ln V was on average 1.0 eV from the measured one and its dE/dP 7 meV per GPa, though a soft crystal's error per GPa can be many times that."}, "caution": "Some of these results are doubtful; see the notes after them.", "structure": {"cell": {"a": 8.29, "c": 6.335}, "sites": [["Ba", "3f", 0.368, 0, 0], ["Sr", "3g", 0.6878, 0, 0.5], ["As", "2e", 0, 0, 0.1983], ["P", "4h", "1/3", "2/3", 0.3199]], "relaxed_in": "r²SCAN+rVV10", "starting_structure": "a calculated one from the Open Quantum Materials Database"}, "values": {"gap_slope_with_pressure_meV_per_GPa": 20.9, "gap_slope_with_log_volume_eV": -0.92, "least_direct_gap_slope_with_log_volume_eV": 0.07, "hydrostatic_bulk_modulus_GPa": 44.0}, "ground_state": {"method": "r²SCAN+rVV10", "program": "dft", "energy_above_hull_meV_per_atom": 11, "band_gap_eV": 0.74, "magnetic_order": "none"}, "notes_on_the_results": {"notes": ["With 2% less and more volume (steps of 0.02 in ln V), and the shape and atoms relaxed, the pressure changes by +0.92 and −0.84 GPa, which is a bulk modulus of 44.0 GPa. Each 1% of volume changes a by 0.34% and c by 0.31%.", "The r²SCAN+rVV10 gap changes by +19 meV when squeezed and by −18 meV when stretched, so dE/d ln V is −0.92 eV and dE/dP is 20.9 meV per GPa.", "The least direct gap changes by −2 meV when squeezed and by +1 meV when stretched, so its dE/d ln V is 0.07 eV and its dE/dP is −1.7 meV per GPa.", "A slope of under 1 eV in the volume is within the method's error, so even its sign is unsure.", "The remaining notes are on the crystal's structure and ground state.", "At its size, the gap in r²SCAN+rVV10 is typically 20 to 40% too narrow, by our tests, and can be under half the real one."]}, "run_times": {"this_property": ["r²SCAN+rVV10 relaxation in a fixed cell, 5 runs (12 atoms, 150 k-points): from 10 s (1 step) to 26 s (4 steps) on 16 vCPUs (AMD EPYC), summing to 91 s.", "r²SCAN+rVV10 single point with band energies, 3 runs (12 atoms, 80 k-points, bands at 28 k-points): 8 to 10 s each on 16 vCPUs (AMD EPYC), summing to 27 s.", "Together these used 31 vCPU-minutes."]}}